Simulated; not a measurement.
{"stack_from_the_bottom_up": "Ru(0001) | MoSi2(110)", "subject": "The electrical resistance and the adhesion of a clean, sharp join of two conductors, as at the floor of a via in a chip's wiring.", "series": ["Sharp joins with Ru(0001) (what changes is the other conductor, and with it the match of the lattices)", "Sharp joins with MoSi2(110) (what changes is the other conductor, and with it the match of the lattices)"], "method": {"structure": "Plane-wave PAW r²SCAN in our DFT code, at 0 K, with a smooth cutoff centred on 450 eV and no spin–orbit coupling. The slab has 30 atoms and 18 Å², with vacuum beyond it and a dipole correction. Its crystals share one plane lattice, at which each bulk was relaxed along the normal. Each lead's outer planes keep that bulk's spacing, and the upper ones move as one block. The rest was relaxed with 44 k-points in the plane and 0.2 eV of Gaussian smearing, without spin.", "search": "The learned potentials PET-MAD-XS and PET-MAD proposed forms, in 360 relaxations and short anneals. Those varied each crystal's translation and twin, and the number of each lead's atoms at its face (by whole formula units), which come from or go to its bulk. 2 of 2 independent searches ended within 0.01 J/m² of PET-MAD's lowest. r²SCAN relaxed 3 forms, and the lowest that kept both leads' crystals whole is given. The faces, their terminations and orientation, and the repeat were chosen, and not searched. The interfaces were kept sharp, so mixing and reaction weren't tried.", "resistance": "Landauer transmission at zero bias between two semi-infinite perfect crystals, from plane-wave PAW DFT in our DFT code, in r²SCAN, PBEsol and LAK (the meta-GGA of Lebeda, Aschebrock and Kümmel), all on one structure. The junction's potential comes from a slab of 60 atoms, with about 15 Å or more of each crystal, k-points that span 38 Å or more, a Gaussian smearing of 0.1 eV and no search for lower electronic states. Each crystal's potential comes from a bulk run of its own. The plane waves fade out smoothly around 450 eV in r²SCAN, 360 eV in PBEsol and 570 eV in LAK. The conductance per area, G, is averaged over the electrons' energies at 300 K, with the atoms at rest, and is summed over 1,527 inequivalent k-points in r²SCAN, which the program refined. With G₁ and G₂ the perfect crystals' ballistic conductances, the specific resistance is 1/G − (1/G₁ + 1/G₂)/2, a formula that takes the arriving electrons' directions to be randomised. 1 fΩ m² is 10⁻¹⁵ Ω m².", "adhesion": "The work of adhesion parts two materials. A bare lead is left with a perfect, pure face, for which any atoms come from or go to its bulk. Each half keeps the stack's plane lattice, and was shaken and relaxed by r²SCAN, with no search for reconstructions. The energies are single points with 84 k-points and 0.15 eV of smearing, extrapolated to none, each with a search for lower electronic states, which tries other magnetic orders in r²SCAN only. PBEsol and RPBE use r²SCAN's structures, scaled evenly to their own mean volume of the two leads."}, "checks_and_errors": {"resistance": "This method missed its lab check. On sharp joins of 27 pairs of elemental metals, the main method differed from the resistances measured in cold, mostly sputtered multilayers by a factor of 1.8 on average, with 16 too high, and several off by over threefold. A magnet counted by a quarter of the sum of its two spins' resistances. Without the 4 pairs that mix most in those samples the mean factor was 1.6. Where two pairs' measurements differ by over 75%, it ordered them rightly 83% of the time. Through a layer of h-BN it was many orders of magnitude under the one measurement, whose transferred sheet may not have been in clean contact. We found no usable measurement for a conducting liner, a residue or a compound's join. As a second code, SIESTA with TBtrans repeated 88 of our smaller junctions in PBEsol, on the same structures and by the same formula. Of those, 53 had a liner or residue, and 81 were drawn at random. It gave no result on 2 more. It hadn't finished 2 more. Our DFT code's whole resistance differed from SIESTA's by a median 1.9%, and by at most 17%.", "adhesion": "Works of adhesion missed our lab check, on 12 similar pairs, nearly all with Cu. Clean cells at 0 K differed from the measurements, most of which were made hot, by 99% of their size on average (10 too high).", "our_tests_of_these_stacks": "In 12 stacks, longer leads with refined k-points moved the resistance by under 4%, but by 9% through graphene. In eight, denser k-points moved the work by under 1%. Relaxing 4 Å more of each lead moved the work by up to 3%, and the resistance by up to 4% in six joins and by 5, 9 and 21% through three crystalline films. In 12 joins drawn at random, a search of twice the effort from another seed found a form over 0.01 J/m² lower once, by 0.02 J/m². Another orientation can change both values far more. ", "limits": "A real join is often rough, mixed or contaminated. A small repeat has no widely spaced misfit dislocations, and fixes the crystals' orientation and strain."}, "layers_in_r²SCAN": {"lower Ru": {"crystal": "hcp", "surface_cells": 3, "principal_strains_in_the_plane_percent": [-1.7, -1.8], "strain_along_the_normal_percent": 1.0}, "upper MoSi2": {"crystal": "C11b", "surface_cells": 1, "principal_strains_in_the_plane_percent": [1.9, 1.7], "strain_along_the_normal_percent": -0.6, "least_angle_between_its_closest_rows_and_those_of_the_crystal_below_deg": 0}, "atoms_added_to_the_lower_and_the_upper_lead's_perfect_face": [0, 0]}, "resistance": {"by_method": {"r²SCAN": {"specific_resistance_fOhm_m2": 16.1, "conductance_per_fOhm_m2": 0.04821, "perfect_crystal's_ballistic_conductance_per_fOhm_m2": {"lower Ru": 1.72, "upper MoSi2": 0.115}, "percent_of_channels_reflected": {"lower Ru": 97.2, "upper MoSi2": 58.2}, "percent_that_must_reflect_for_want_of_a_channel_at_the_same_wavevector_of_this_cell": {"lower Ru": 93.0, "upper MoSi2": 0.0}, "program's_estimate_of_the_k_sum's_error_in_the_conductance_percent": 1.0}, "PBEsol": {"specific_resistance_fOhm_m2": 15.3, "conductance_per_fOhm_m2": 0.05104, "perfect_crystal's_ballistic_conductance_per_fOhm_m2": {"lower Ru": 1.71, "upper MoSi2": 0.124}, "percent_of_channels_reflected": {"lower Ru": 97.0, "upper MoSi2": 58.7}, "percent_that_must_reflect_for_want_of_a_channel_at_the_same_wavevector_of_this_cell": {"lower Ru": 93.0, "upper MoSi2": 0.0}, "program's_estimate_of_the_k_sum's_error_in_the_conductance_percent": 1.0}, "LAK": {"specific_resistance_fOhm_m2": 17.0, "conductance_per_fOhm_m2": 0.04563, "perfect_crystal's_ballistic_conductance_per_fOhm_m2": {"lower Ru": 1.74, "upper MoSi2": 0.109}, "percent_of_channels_reflected": {"lower Ru": 97.4, "upper MoSi2": 58.1}, "percent_that_must_reflect_for_want_of_a_channel_at_the_same_wavevector_of_this_cell": {"lower Ru": 94.0, "upper MoSi2": 0.0}, "change_in_the_resistance_on_every_other_k_point_percent": -4.6}}, "range_across_methods_as_percent_of_their_mean": 11.0, "what_it_adds_to_a_via_of_10_by_10_nm_in_r²SCAN_ohm": 161, "specific_resistance_if_the_join_scattered_every_electron_at_random_from_r²SCAN's_leads_fOhm_m2": 4.63}, "adhesion": {"lower Ru | upper MoSi2": {"work_of_adhesion_J_m2": {"r²SCAN": 4.73, "PBEsol": 5.03, "RPBE": 4.07}, "work_functions_of_the_parted_faces_in_r²SCAN_eV": {"lower half": 5.03, "upper half": 4.16}}}, "with_copper_for_comparison": {"Cu(111) | Ru(0001)": {"specific_resistance_fOhm_m2": {"r²SCAN": 1.05, "PBEsol": 1.06, "LAK": 1.04}, "work_of_adhesion_J_m2": {"r²SCAN": 3.33, "PBEsol": 3.56, "RPBE": 2.57}}, "Cu(111) | MoSi2(110)": {"specific_resistance_fOhm_m2": {"r²SCAN": 14.8, "PBEsol": 13.5, "LAK": 16.3}, "work_of_adhesion_J_m2": {"r²SCAN": 2.84, "PBEsol": 3.14, "RPBE": 2.22}}}, "bonds_and_charges_in_r²SCAN": {"lower Ru | upper MoSi2": {"spacing_of_the_two_first_layers_A": 2.17, "their_ranges_of_heights_A": [0.38, 0.08], "pairs_of_the_two_materials": {"Ru-Si": {"shortest_A": 2.36, "within_3.07_A": {"per_nm2": 21.8, "mean_A": 2.48}}, "Ru-Mo": {"shortest_A": 2.69, "within_3.48_A": {"per_nm2": 21.8, "mean_A": 2.86}}}, "atoms_at_the_interface": {"lower Ru": {"Ru": {"atoms": 3, "mean_bader_charge_e": -0.22}}, "upper MoSi2": {"Mo": {"atoms": 1, "mean_bader_charge_e": 0.36}, "Si": {"atoms": 2, "mean_bader_charge_e": 0.15}}}}, "the leads' deeper relaxed planes": {"lower Ru": {"Ru": {"atoms": 6, "mean_bader_charge_e": 0.0}}, "upper MoSi2": {"Mo": {"atoms": 2, "mean_bader_charge_e": 0.21}, "Si": {"atoms": 4, "mean_bader_charge_e": -0.1}}}, "net_bader_charge_e_per_nm2": {"lower Ru": -3.6, "upper MoSi2": 3.6}}, "notes": ["In r²SCAN, PBEsol and LAK: a crystal has few channels. "], "structure": {"about": "The relaxed slab. Its first 6 atoms and its next 6 are perfect crystal, which the lower and the upper lead continue.", "cell_A": [[4.6059, 0.0, 0.0], [-2.303, 3.9827, 0.0], [0.0, 0.0, 33.0]], "atoms_A": [["Ru", 0.0, 0.0, 8.651], ["Ru", 0.0, 2.655, 8.651], ["Ru", 2.303, 1.328, 8.651], ["Ru", -1.535, 2.655, 6.5], ["Ru", 0.768, 1.328, 6.5], ["Ru", 3.071, 0.0, 6.5], ["Mo", 1.906, 1.977, 24.047], ["Si", 4.209, 0.67, 24.047], ["Si", -0.397, 3.283, 24.047], ["Mo", -0.397, 1.977, 26.297], ["Si", 1.906, 0.67, 26.297], ["Si", 1.906, 3.283, 26.297], ["Ru", 3.076, 2.635, 15.017], ["Ru", 0.745, 1.319, 15.018], ["Ru", 0.754, 3.971, 15.395], ["Ru", 0.003, 0.009, 12.936], ["Ru", 0.005, 2.662, 12.942], ["Ru", 2.309, 1.334, 12.946], ["Ru", -1.536, 2.656, 10.779], ["Ru", 0.772, 1.325, 10.778], ["Ru", 3.074, 0.003, 10.819], ["Mo", -0.395, 1.974, 17.365], ["Si", 1.821, 0.67, 17.289], ["Si", 1.994, 3.282, 17.286], ["Mo", 1.907, 1.976, 19.551], ["Si", 4.207, 0.662, 19.544], ["Si", -0.394, 3.291, 19.546], ["Mo", -0.397, 1.977, 21.806], ["Si", 1.905, 0.669, 21.796], ["Si", 1.907, 3.285, 21.797]]}, "run_times": ["r²SCAN relaxation of a bulk crystal, in our DFT code (2 atoms): 7 s on 8 vCPUs (AMD EPYC).", "r²SCAN relaxation of a bulk crystal, in our DFT code (3 atoms): 11 s on 16 vCPUs (AMD EPYC).", "r²SCAN relaxation of the bulk crystals on their common plane lattice, in our DFT code (3 atoms): 40 s on 16 vCPUs (AMD EPYC).", "search for the stack's forms with the learned potentials PET-MAD-XS and PET-MAD, 2 runs (30 atoms): 106 to 166 s each on 16 vCPUs (AMD EPYC, Intel Xeon).", "r²SCAN relaxation of the stack, in our DFT code, 3 runs (30 atoms): 66 to 86 s each on 16 vCPUs (AMD EPYC).", "r²SCAN single point, in our DFT code, 3 runs (15 to 30 atoms): 141 to 350 s each on 16 vCPUs (AMD EPYC).", "r²SCAN relaxation of one of the parted halves, in our DFT code, 2 runs (15 atoms): 17 to 23 s each on 16 vCPUs (AMD EPYC).", "PBEsol relaxation of a bulk crystal, in our DFT code (2 atoms): 10 s on 8 vCPUs (AMD EPYC).", "PBEsol relaxation of a bulk crystal, in our DFT code (3 atoms): 13 s on 16 vCPUs (AMD EPYC).", "PBEsol single point, in our DFT code, 3 runs (15 to 30 atoms): 49 to 148 s each on 16 vCPUs (AMD EPYC).", "RPBE relaxation of a bulk crystal, in our DFT code (2 atoms): 7 s on 8 vCPUs (AMD EPYC).", "RPBE relaxation of a bulk crystal, in our DFT code (3 atoms): 14 s on 16 vCPUs (AMD EPYC).", "RPBE single point, in our DFT code, 3 runs (15 to 30 atoms): 54 to 156 s each on 16 vCPUs (AMD EPYC).", "r²SCAN transmission in our DFT code, 2 runs (60 atoms): 420 to 1,447 s each on 16 vCPUs (AMD EPYC).", "PBEsol transmission in our DFT code, 2 runs (60 atoms): 403 to 1,706 s each on 16 vCPUs (AMD EPYC).", "LAK transmission in our DFT code (60 atoms): 554 s on 16 vCPUs (AMD EPYC)."]}